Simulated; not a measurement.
{"formula": "GaSe", "space_group": "C2/m", "property": "point defect", "of": {"defect": "P on Se's site", "site": ["Se", "4i", 0.3438, 0, 0.3202]}, "method": {"name": "r²SCAN+rVV10 supercell at one k-point, searched from several starting structures in PBEsol, corrected for its size, and set against HSE06's band edges", "program": "VASP 6.6.1, with our DFT code for the band edges and the permittivity, and pydefect 0.10.1 for the correction", "known_error": "Twenty-four acceptors' levels were 0.26 eV from measured ones on average, and mostly too deep; formation energies were 0.5 eV off for Schottky and Frenkel pairs, nearly all in halides, and a like calculation of neutral oxygen vacancies was 0.8 eV off."}, "notes": ["The remaining notes are on the crystal's structure and ground state.", "The gap in r²SCAN+rVV10 is typically 20 to 30% too narrow, by our tests."], "caution": "Some of these results are doubtful; see the notes after them.", "structure": {"cell": {"a": 16.601, "b": 3.757, "c": 9.818, "beta": 104.74}, "sites": [["Ga", "4i", 0.0665, 0, 0.0876], ["Ga", "4i", 0.2539, 0, 0.699], ["Ga", "4i", 0.3623, 0, 0.5754], ["Se", "4i", 0.0441, 0, 0.3296], ["Se", "4i", 0.3438, 0, 0.3202], ["Se", "4i", 0.3423, 0, 0.9418]], "relaxed_in": "r²SCAN+rVV10", "starting_structure": "a calculated one from the Alexandria database"}, "values": {"host_band_gap_eV": 2.15, "stable_charges": [0, -1], "transition_levels": [{"charges": "0/-1", "above_valence_band_eV": 0.48, "below_conduction_band_eV": 1.68}], "formation_energy_with_fermi_level_at_valence_band_top_eV": {"+1": 1.72, "0": 1.32, "-1": 1.8}, "formation_energy_with_fermi_level_in_mid_gap_eV": 0.72, "growth_for_these_energies": {"favours_the_defect": "most", "chemical_potentials_from_elements_at_0_K_eV": {"P": -0.55, "Se": -0.83}, "in_equilibrium_with": ["solid GaP from the Materials Project"]}, "unpaired_electrons": {"0": 1, "-1": 0}, "capture_of_a_carrier": {"charge_before": 0, "captures": "electron", "zero_phonon_line_eV": 1.68, "relaxation_energy_eV": 0.36, "mean_phonon_energy_meV": 23, "huang_rhys_factor": 15.5, "classical_barrier_to_nonradiative_capture_eV": 1.19, "emission_peak_if_radiative_eV": 1.32, "emission_width_at_300_K_eV": 0.33}}, "ground_state": {"method": "r²SCAN+rVV10", "program": "our DFT code", "energy_above_hull_meV_per_atom": 17, "magnetic_order": "none"}, "notes_on_the_results": {"notes": ["Charges from +1 to −1 were calculated, in a supercell of 48 atoms whose images lie 10.0 Å apart. There, at one mean-value k-point, away from Γ, VASP relaxed eleven defect structures with PBEsol, and then, with r²SCAN+rVV10, the best at each charge that the defect held. A relaxation stops, often at its first step in the second functional, once it is predicted to gain under 4 meV more in the first or 8 meV in the second, and that gain is counted. One that runs out of steps may have up to 50 meV left. The size correction (after Kumagai and Oba) uses a static permittivity of 6.2 to 11.2 by axis. Of three sites it is on the one that is lowest at a charge of −1, by 0.12 and 0.13 eV in PBEsol. Its other charges were started only there, and on another site its levels may differ.", "Aligned by the mean electrostatic potential, HSE06's valence-band top lies 0.21 eV below r²SCAN+rVV10's, and its conduction-band bottom 0.27 eV above r²SCAN+rVV10's, whose gap is 1.68 eV with the supercell's settings. Unless it is said below, a deep level stays put while those edges move, so its depth changes by that edge's shift.", "No positive state was found to be stable in the gap (though the crossing (+1/0) lies only 0.39 eV inside the valence band).", "At a charge of −1, it has 3 Ga at 2.33 Å, where Se had 3 Ga at 2.45 Å. At a charge of 0, with one unpaired electron and 35% of the atoms' spin on one P, it has 3 Ga at 2.32 Å, where Se had 3 Ga at 2.45 Å.", "At a charge of 0 the defect can capture an electron from the conduction-band bottom, which frees 1.68 eV. The atoms then move, by 3.0 amu^½ Å in mass-weighted distance, and give 0.36 eV to phonons, so the emission peaks at 1.32 eV. Of that relaxation, 0.08 eV is the correction for the cell's size, mostly for the ions' polarisation beyond it. The motion and its forces are only those within the cell. By the forces that set off that motion, the phonons' mean energy is 23 meV, and so the Huang–Rhys factor is 16. That makes the band 0.22 eV wide at half its height in the cold, and 0.33 eV at 300 K. The two states' parabolas cross 1.2 eV up, which is the classical barrier to capture without light. Any error in HSE06's gap passes into these energies. Stiff modes rule the phonons' mean energy, so the Huang–Rhys factor is a lower bound. In our tests in GaN, this method's emission peaks were 0.15 to 0.9 eV too low.", "With the Fermi level less than 0.36 eV below the conduction-band bottom its energy is below zero, so it would form until it had pushed the Fermi level back.", "At a charge of +1, where it isn't stable, the last carriers may be the band's own, which only so small a cell holds near the defect. Only the nearest neighbours are listed, so longer bonds may be left out.", "The remaining notes are on the crystal's structure and ground state.", "The crystal lies 17 meV per atom above another structure of this formula, a measured one (COD 2105478) in space group P-6m2."]}, "run_times": {"this_property": ["Our DFT code, r²SCAN single point, 2 runs (12 atoms): 20 s (36 k-points) and 36 s (144 k-points) on 4 vCPUs (AMD EPYC).", "Our DFT code, r²SCAN single point with band energies (12 atoms, 36 k-points, bands at 61 k-points): 8 s on 16 vCPUs (AMD EPYC).", "Our DFT code, r²SCAN single point with band energies (12 atoms, 36 k-points, bands at 5 k-points): 16 s on 4 vCPUs (AMD EPYC).", "Our DFT code, HSE06 single point with band energies (12 atoms, 36 k-points, bands at 3 k-points): 1.9 min on 16 vCPUs (Intel Xeon).", "Our DFT code, r²SCAN single point with band energies (12 atoms, 60 k-points, bands at 4 k-points): 12 s on 4 vCPUs (Intel Xeon).", "Our DFT code, r²SCAN DFPT Γ-point phonons, permittivity and Born charges with their ground state (12 atoms, 60 k-points, further k-points of its own for the field's response): 95 s on 16 vCPUs (Intel Xeon).", "pydefect, finite-size charge corrections, 12 runs: 2 s each on 4 vCPUs (Intel Xeon), summing to 24 s.", "Its runs, timed or not, include those on the perfect crystal, and any on an element, but not those behind its hull of competing phases."]}}